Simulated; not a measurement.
{"material": "anatase TiO₂ with 1 Dy for Ti and 1 F for O in 8 formula units, in the lowest arrangement found, stress-free", "wanted": "its permittivity, soft modes and gap, as a capacitor's dielectric", "series": ["anatase TiO₂ with 1 M for Ti and 1 F for O in 8 formula units, in the lowest arrangement found, stress-free: M changes", "anatase TiO₂ with 1 Dy for Ti in 8 formula units, made neutral, in the lowest arrangement found, stress-free: what makes it neutral changes", "anatase TiO₂ with n times 1 Dy for Ti and 1 F for O, in the lowest arrangement found, stress-free: the share changes"], "method": "Plane-wave PAW DFT in VASP 6.6.1 (a patched build, r10 and r13), at 0 K and without spin, in a neutral periodic cell, Ti₇DyO₁₅F. It has a cutoff of 600 eV, mostly the GW potentials, a correction for Pulay stress, and 8 k-points, moved a quarter of a step off Γ. The 4f shell of Dy is held in the core. The learned potential PET-MAD relaxed all 5 distinct arrangements of the added and missing atoms. It then searched for distortions from 184 shaken starts, and PBEsol relaxed its lowest 2 minima and went on from the lowest. The arrangements had two searches, of which the second and longer favoured symmetric ones, and replaced the first only if PBEsol put it 3 meV per formula unit lower. Each functional relaxed the atoms and the lattice itself, and went on downhill wherever a vibration at Γ was unstable, alone or with a strain, whose stiffness was taken from the learned potential. So only distortions with this cell's period were tried. PBEsol had put another form of the anatase cell, with 13.6% less volume, within 63 meV per formula unit of its own, so r²SCAN+rVV10 and the LDA then relaxed it too. That gave no minimum of this phase over 0.5 meV per formula unit below the one that each functional already had, which may be such a form itself. Force constants are by central differences: along all 69 directions in PBEsol, and along the soft and polar ones (18 in r²SCAN+rVV10 and 20 in the LDA) in the others, with PBEsol's between the rest. Optical permittivities and Born charges are by perturbation theory, which VASP doesn't have for meta-GGAs. So each permittivity that is labelled r²SCAN+rVV10 has that functional's structure and forces, but PBEsol's optical part and Born charges on that structure. For fields of 1 MV/cm, the atoms are relaxed at fixed strain under the field's forces on their zero-field Born charges, with the symmetry that the field leaves. Gaps are on a finer mesh through Γ. A hybrid's is for the r²SCAN+rVV10 structure, as PBEsol's gap there plus the hybrid's change from it on a coarse mesh. The dielectric-dependent hybrid is PBE0 with its share of exact exchange set to 1 over PBEsol's mean optical permittivity there.", "definitions": "Permittivities are relative and at fixed strain, for one domain with classical ions at 0 K, and have no part from moving walls, hopping defects or carriers. a, b and c are the conventional axes of the ideal anatase structure, as this cell deforms them. Where it shears them, values along a, b and c are along the three perpendicular directions that lie nearest to them. A mean is a third of the trace. A numerical range is for every force constant being 0.1 eV/Å² stiffer or softer, and a permittivity is given as over a value where a direction that carries a dipole is too flat to resolve. The permittivity between two fields is the change in electric displacement over the change in field, each applied to the relaxed cell. An axis's soft mode is the lowest transverse vibration that gives at least a tenth of the ions' permittivity along it, or else the one that gives most. Where several give about a tenth, a slight change in the forces can change which that is. A negative frequency is an imaginary one. A polar distortion is one that allows a polarisation which the ions on their ideal sites wouldn't, and may be only a dopant's off-centring. Shifts are from the nearest ideal sites, less the anions' mean shift. Their polarisation has no part from the electrons, and includes that of the atoms that move around a dopant or vacancy, which isn't ferroelectricity. Space groups hold within 0.012 Å, and coordinations are Hoppe's effective ones. A cell's framework is the bonds of the cations on Ti's sites, up to 1.3 times each one's mean length. The cell counts as its phase while it keeps most of the ideal framework's bonds, gains few others, and keeps roughly its shape, so it may be tilted, distorted, or rebuilt around a dopant.", "known_errors": ["Against measurements, where the first method is judged by marks that were set beforehand. In these checks alone, a cell with any polar distortion counts as having a 1/ε of 0, since none of the measured crystals is ferroelectric.", "1/ε of rutile, anatase, SnO₂ and GeO₂ at room temperature, in r²SCAN+rVV10, PBEsol and the LDA: 7 values are off by a mean 27%, 31% and 21%, or with signs −23%, −31% and −19% (mark 20%). That misses.", "1/ε of rutile, titanates and BaZrO₃ under 50 K, in r²SCAN+rVV10, PBEsol and the LDA: 6 values are off by a mean 32%, 49% and 31%, or with signs −27%, −49% and −2.7% (mark 20%). That misses.", "1/ε between undoped oxides or their axes, in r²SCAN+rVV10, PBEsol and the LDA: 20 changes are off by 23%, 24% and 26% of their mean size (mark 50%); the sign is right in 20, 20 and 20 of 20 (mark 80%). That passes. Scored again afterwards, with each polar cell's own permittivity: 20 changes are off by 24%, 26% and 26% of their mean size; the sign is right in 20, 19 and 20 of 20.", "1/ε with doping or alloying, in rutile, perovskites and MgO, where Al in rutile has only a sign, in r²SCAN+rVV10, PBEsol and the LDA: 7 changes are off by 132%, 122% and 136% of their mean size (mark 50%); the sign is right in 8, 5 and 7 of 10 (mark 80%). That misses. Scored again afterwards, with each polar cell's own permittivity: 7 changes are off by 62%, 72% and 63% of their mean size; the sign is right in 8, 6 and 7 of 10.", "SrTiO₃'s permittivity between ±1 MV/cm at room temperature, from a fit that is probably extrapolated, and which of two directions in rutile a field lowers more, in r²SCAN+rVV10, PBEsol and the LDA: 1 value is off by 39%, 54% and 17%, or with signs 39%, 54% and 17% (mark 30%); the sign is right in 1, 1 and 1 of 1 (mark 100%). That misses.", "Undoped oxides' soft modes at room temperature, in r²SCAN+rVV10, PBEsol and the LDA: 11 values are off by a mean 17%, 27% and 15%, or with signs −14%, −27% and −9% (mark 15%). That misses.", "Undoped oxides' lattice constants at room temperature, in r²SCAN+rVV10, PBEsol and the LDA: 12 values are off by a mean 0.2%, 0.3% and 1.2%, or with signs −0.2%, −0.3% and −1.2% (mark 0.5%). That passes.", "Undoped oxides' optical permittivity, which for the first method is PBEsol's on its structure, in r²SCAN+rVV10, PBEsol and the LDA: 7 values are off by a mean 15%, 16% and 15%, or with signs 15%, 16% and 15% (mark 10%). That misses.", "Undoped oxides' gaps, mostly optical ones, in HSE06, the dielectric-dependent hybrid, r²SCAN+rVV10, PBEsol and the LDA: 18 values are off by a mean 8%, 6%, 29%, 42% and 40%, or with signs −2.6%, 3.0%, −29%, −42% and −40% (mark 10%); 11 changes are off by 38%, 20%, 38%, 48% and 43% of their mean size (mark 50%); the sign is right in 10, 11, 10, 9 and 10 of 11 (mark 80%). That passes.", "A ferroelectric cell's permittivity is that of one frozen domain. So a dopant or strain that makes it more polar can lower it here, and yet raise it at room temperature, by bringing the Curie point nearer. No such permittivity has a check against measurements.", "A finer k-mesh moved a soft mode's force constant by up to 0.1 eV/Å² in rutile, anatase and SrTiO₃, which is about 3% of a permittivity of 100, and 30% of one of 1,000. Equivalent axes can differ by as much. Four cases were repeated whole on finer meshes, which moved their gaps by under 1%.", "In the first 63 repeats in Quantum ESPRESSO, with other potentials, PBEsol's 1/ε differed by a median 3%. Soft crystals differed more: KTaO₃'s permittivity was about 330 here and 2,500 there, and BaO's 109 and 75.", "A doped cell is one arrangement, and not an average over them. So the arrangement, and the cell's shape, can decide the sign of a change, and of a trend with the share.", "The learned potential slightly favours polar forms. Of the first 135 cells that were searched again from another seed, two ended lower, by 1 and 4 meV per formula unit. "], "doubts": ["Some of these results are doubtful; see the notes after them."], "static_permittivity_along_a_b_c": {"r²SCAN+rVV10": [40.9, 190, 23.7], "PBEsol": [45.2, 290, 24.9], "LDA": [35.0, 83.0, 23.1]}, "mean_static_permittivity": {"r²SCAN+rVV10": 85.0, "PBEsol": 120, "LDA": 47.0}, "optical_permittivity_along_a_b_c": {"PBEsol on the r²SCAN+rVV10 structure": [5.76, 6.25, 5.66], "PBEsol": [5.75, 6.24, 5.66], "LDA": [5.78, 6.27, 5.68]}, "along b (the most polarisable axis in PBEsol)": {"static_permittivity's_numerical_range": {"r²SCAN+rVV10": [156, 319], "PBEsol": [218, 520], "LDA": [75.8, 104]}, "permittivity_between_fields_of_±1_MV_per_cm": {"r²SCAN+rVV10": 113, "PBEsol": 120, "LDA": 76.6}, "polarisation_gained_in_each_field_uC_per_cm2": {"r²SCAN+rVV10": [9.92, 9.92], "PBEsol": [10.56, 10.56], "LDA": [6.69, 6.69]}, "energy_stored_in_each_field_J_per_cm3": {"r²SCAN+rVV10": [4.03, 4.03], "PBEsol": [3.99, 3.99], "LDA": [3.17, 3.17]}}, "soft_mode_along_a_b_c_per_cm": {"r²SCAN+rVV10": [134, 43, 350], "PBEsol": [126, 36, 255], "LDA": [270, 50, 355]}, "its_share_of_the_ions'_permittivity": {"r²SCAN+rVV10": [0.11, 0.13, 0.2], "PBEsol": [0.16, 0.54, 0.1], "LDA": [0.34, 0.19, 0.26]}, "the_cell's_lowest_and_highest_optical_vibration_per_cm": {"PBEsol": [36, 812]}, "gap_eV": {"r²SCAN+rVV10": 2.51, "PBEsol": 2.12, "LDA": 2.11, "HSE06": 3.66, "dielectric-dependent hybrid": 3.66}, "dielectric-dependent_hybrid's_share_of_exact_exchange": 0.17, "space_group": {"r²SCAN+rVV10": "Cm, with a polar distortion", "PBEsol": "Cm, with a polar distortion", "LDA": "Cm, with a polar distortion"}, "a_b_c_A": {"r²SCAN+rVV10": [3.775, 3.817, 10.036], "PBEsol": [3.775, 3.814, 10.031], "LDA": [3.743, 3.777, 9.959]}, "angles_deg": {"r²SCAN+rVV10": [90.0, 90.6, 90.0], "PBEsol": [90.0, 90.6, 90.0], "LDA": [90.0, 90.8, 90.0]}, "volume_per_formula_unit_A3": {"r²SCAN+rVV10": 36.14, "PBEsol": 36.1, "LDA": 35.2}, "mean_polar_shift_of_Ti_along_a_b_c_A": {"r²SCAN+rVV10": [-0.012, 0.0, 0.054], "PBEsol": [-0.013, 0.0, 0.053], "LDA": [-0.017, 0.0, 0.056]}, "polarisation_of_the_ions'_shifts_by_formal_charges_uC_per_cm2": {"r²SCAN+rVV10": 5.1, "PBEsol": 5.2, "LDA": 5.8}, "what_explains_them_in_r²SCAN+rVV10": {"by_element": {"Ti": {"mean_bond_A": 1.937, "shortest_bond_A": 1.856, "coordination": 5.8, "largest_shift_A": 0.28, "mean_PBEsol_born_charge_along_a_b_c_e": [6.06, 6.46, 5.54]}, "Dy": {"mean_bond_A": 2.219, "shortest_bond_A": 2.129, "coordination": 5.7, "largest_shift_A": 0.04, "mean_PBEsol_born_charge_along_a_b_c_e": [3.54, 4.28, 4.32]}, "O": {"largest_shift_A": 0.43, "mean_PBEsol_born_charge_along_a_b_c_e": [-2.83, -3.24, -2.81]}, "F": {"largest_shift_A": 0.68, "mean_PBEsol_born_charge_along_a_b_c_e": [-3.54, -0.88, -0.89]}}, "framework's_bonds": {"ideal": 48, "lost": 1, "new": 0}, "valence_edge": {"over_the_mean_potential_at_the_oxygen_cores_eV": 122.27, "elements'_shares": {"O": 0.94}}, "conduction_edge": {"over_the_mean_potential_at_the_oxygen_cores_eV": 124.78, "elements'_shares": {"Ti": 0.98}}}, "changes": {"from": "anatase TiO₂, stress-free", "1000 over the mean static permittivity": {"r²SCAN+rVV10": -9.2, "PBEsol": -11.0, "LDA": -1.1, "methods_agree_on_the_sign": "yes"}, "the permittivity between fields of ±1 MV/cm along the most polarisable axis": {"r²SCAN+rVV10": 55.7, "PBEsol": 57.4, "LDA": 23.5, "methods_agree_on_the_sign": "yes"}, "the gap, in eV": {"r²SCAN+rVV10": -0.04, "PBEsol": -0.02, "LDA": 0.0, "HSE06": -0.03, "dielectric-dependent hybrid": 0.16, "methods_agree_on_the_sign": "no"}}, "r²SCAN+rVV10_structure": {"cell_A": [[3.775, 3.816, -0.022], [3.775, -3.817, -0.022], [0.047, 0.0, -10.036]], "fractional_positions": {"Ti": "0.9960 0.4989 0.4989; 0.4989 0.9960 0.4989; 0.2424 0.2424 0.2674; 0.2424 0.7476 0.7357; 0.7476 0.2424 0.7357; 0.7608 0.7608 0.2639; 0.5031 0.5031 0.9735", "Dy": "0.0048 0.0048 0.9996", "O": "0.0012 0.5015 0.2991; 0.9913 0.4972 0.6938; 0.9880 0.9880 0.7691; 0.5015 0.0012 0.2991; 0.2934 0.2934 0.0716; 0.2319 0.2319 0.4596; 0.4972 0.9913 0.6938; 0.0027 0.0027 0.2243; 0.2604 0.7337 0.5360; 0.2831 0.7586 0.9284; 0.4789 0.4789 0.7774; 0.7337 0.2604 0.5360; 0.7169 0.7169 0.0731; 0.7640 0.7640 0.4596; 0.7586 0.2831 0.9284", "F": "0.5012 0.5012 0.2771"}}, "notes_on_the_results": {"doubts": ["From some starts the learned potential relaxed the anatase cell into another structure, which it put about 8 meV per formula unit lower, so that cell is probably only metastable.", "In r²SCAN+rVV10 and PBEsol a vibration that carries a dipole is so soft that the static permittivity along b (the most polarisable axis in PBEsol) is uncertain by more than 20%.", "The functionals differ more than twofold on the static permittivity along b (the most polarisable axis in PBEsol).", "In r²SCAN+rVV10, PBEsol and the LDA the cell is polar, so its permittivity may be a frozen ferroelectric's, and far from that at room temperature."]}, "run_times": ["a search with the learned potential PET-MAD (24 atoms): 140 s on 16 vCPUs (Intel Xeon).", "a search with the learned potential PET-MAD (24 atoms): 292 s on 32 vCPUs (AMD EPYC).", "PBEsol relaxation in VASP, 3 runs (24 atoms): 186 to 926 s each on 16 vCPUs (AMD EPYC, Intel Xeon).", "PBEsol forces on displaced atoms in VASP, 4 runs (24 atoms): 1,128 to 1,288 s each on 16 vCPUs (AMD EPYC).", "r²SCAN+rVV10 relaxation in VASP, 2 runs (24 atoms): 644 to 903 s each on 16 vCPUs (AMD EPYC).", "PBEsol permittivity and Born charges by perturbation theory in VASP, 2 runs (24 atoms): 544 to 641 s each on 16 vCPUs (AMD EPYC).", "r²SCAN+rVV10 forces on displaced atoms in VASP, 5 runs (24 atoms): 564 to 1,423 s each on 16 vCPUs (AMD EPYC).", "LDA relaxation in VASP, 2 runs (24 atoms): 255 to 303 s each on 16 vCPUs (AMD EPYC).", "LDA forces on displaced atoms in VASP, 3 runs (24 atoms): 279 to 849 s each on 16 vCPUs (AMD EPYC).", "r²SCAN+rVV10 relaxation under constant forces in VASP, 2 runs (24 atoms): 1,046 to 1,383 s each on 16 vCPUs (AMD EPYC).", "r²SCAN+rVV10 levels on a fine mesh in VASP (24 atoms): 586 s on 16 vCPUs (AMD EPYC).", "PBEsol relaxation under constant forces in VASP (24 atoms): 278 s on 16 vCPUs (AMD EPYC).", "PBEsol levels on a fine mesh in VASP, 2 runs (24 atoms): 330 to 422 s each on 16 vCPUs (AMD EPYC).", "LDA permittivity and Born charges by perturbation theory in VASP (24 atoms): 415 s on 16 vCPUs (AMD EPYC).", "LDA relaxation under constant forces in VASP (24 atoms): 179 s on 16 vCPUs (AMD EPYC).", "LDA levels on a fine mesh in VASP (24 atoms): 363 s on 16 vCPUs (AMD EPYC).", "HSE06 single point in VASP (24 atoms): 592 s on 32 vCPUs (AMD EPYC).", "dielectric-dependent hybrid single point in VASP (24 atoms): 796 s on 32 vCPUs (AMD EPYC).", "a relaxation with the learned potential PET-MAD (24 atoms): 50 s on 8 vCPUs (Intel Xeon)."]}